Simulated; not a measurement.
{"formula": "GaMo4Te4Se4", "space_group": "F-43m", "property": "relaxed structure and formation energy", "method": {"name": "r²SCAN", "program": "dft", "known_error": "On compounds other than oxides and halides in our tests, it missed measured formation enthalpies by 0.06 eV per atom and volumes by 1.6% on average."}, "notes": ["A learned potential took the relaxation's first steps, and DFT finished it. No distortion of lower symmetry was looked for, except any that an order of spins or orbitals brings, so the crystal may be unstable against one.", "The values with spin–orbit coupling rest on a further run, with no atom moved and the spins started along c. All the others leave it out.", "The hull is built from a list of measured and predicted phases of these elements, in the same method. Most of those were relaxed by a learned potential and then loosely by DFT, which in a few left the potential's cell as it was.", "In our tests the cohesive energies of 22 transition metals missed by 0.4 eV per atom on average, and a compound carries its elements' errors in proportion.", "Our list of phases has no other structure of this formula, so none was compared.", "r²SCAN can choose the wrong magnetic order, or give one to a crystal that really has none."], "caution": "Some of these results are doubtful; see the notes after them.", "values": {"formation_energy_eV_per_atom": -0.547, "energy_above_hull_meV_per_atom": 0, "cohesive_energy_eV_per_atom": 3.97, "band_gap_eV": 0.42, "gap_is_direct": false, "least_direct_gap_eV": 0.52, "density_g_per_cm3": 6.86, "volume_Å3_per_atom": 23.82, "magnetic_order": "ferromagnetic", "kind_of_order_is_decided_in_this_method": false, "net_moment_μB_per_formula_unit": 1.0, "formation_energy_with_spin_orbit_eV_per_atom": -0.541, "band_gap_with_spin_orbit_eV": 0.34, "dimensions_of_bonding": 3, "is_polar": false, "nearest_neighbours_Å": {"Mo–Se": 2.48, "Ga–Te": 2.55}, "neighbours": {"Ga": "4 Te at 2.55 Å [GaTe₄ tetrahedron]", "Mo": "3 Se at 2.48 Å, 3 Mo at 2.88 Å and 3 Te at 2.95 Å [MoSe₃Te₃ octahedron, angles 71 to 106°]", "Te": "1 Ga at 2.55 Å and 3 Mo at 2.95 Å", "Se": "3 Mo at 2.48 Å"}, "lowest_mixture_of_other_formulas": [{"formula": "MoSe2", "space_group": "R3m", "share_of_atoms": 0.462, "formation_energy_eV_per_atom": -0.749, "structure_is_from": "the Materials Project"}, {"formula": "Mo3Te4", "space_group": "R-3", "share_of_atoms": 0.269, "formation_energy_eV_per_atom": -0.302, "structure_is_from": "the Materials Project"}, {"formula": "GaTe", "space_group": "C2/m", "share_of_atoms": 0.154, "formation_energy_eV_per_atom": -0.445, "structure_is_from": "the Materials Project"}, {"formula": "MoTe2", "space_group": "P6_3/mmc", "share_of_atoms": 0.115, "formation_energy_eV_per_atom": -0.303, "structure_is_from": "the Materials Project"}], "energy_above_that_mixture_meV_per_atom": -17}, "measured": ["Measured: volume 23.03 Å³/atom (diffraction)."], "structure": {"cell": {"a": 10.74}, "sites": [["Ga", "4a", 0, 0, 0], ["Mo", "16e", 0.405, 0.405, 0.405], ["Te", "16e", 0.1372, 0.1372, 0.1372], ["Se", "16e", 0.6304, 0.6304, 0.6304]], "relaxed_in": "r²SCAN", "before_relaxation": {"source": "a calculated one from the Materials Project", "space_group": "F-43m", "cell": {"a": 10.778}, "sites": [["Ga", "4a", 0, 0, 0], ["Mo", "16e", 0.4044, 0.4044, 0.4044], ["Te", "16e", 0.1384, 0.1384, 0.1384], ["Se", "16e", 0.6309, 0.6309, 0.6309]]}}, "notes_on_the_results": {"notes": ["The formation energy is relative to α-Ga, bcc Mo, trigonal Te and trigonal Se.", "The relaxed crystal is itself among the listed phases, one from the Materials Project, and the Materials Project or the COD lists a sample in its space group.", "The magnetic order is undecided, since the lowest states are too close to rank with confidence.", "A distortion to a lower symmetry strains the crystal by up to 1.1% and shifts atoms by up to 0.07 Å, which is averaged out in the structure that is given.", "The band gap runs from the top of the valence bands at Γ in the majority spin to the bottom of the conduction bands at L in the other. The least direct gap within one spin lies at L.", "In r²SCAN, a gap as narrow as this crystal's is often half the real one, or less."]}, "run_times": {"relaxation_and_ground_state": ["r²SCAN single point, 19 runs (13 atoms): from 19 s (6×6×6 k-mesh, light settings) to 3.7 min (4×4×4 k-mesh, spin-polarised, light settings) on 4 vCPUs (AMD EPYC), summing to 22 min.", "r²SCAN single point, 10 runs (spin-polarised): from 27 s (13 atoms, 6×6×6 k-mesh, light settings) to 2.0 min (26 atoms, 64 k-points) on 16 vCPUs, summing to 10 min.", "r²SCAN relaxation, 3 runs (spin-polarised): from 72 s (13 atoms, 5×5×5 k-mesh, 6 steps) to 4.5 min (26 atoms, 64 k-points, 8 steps) on 16 vCPUs, summing to 8.2 min.", "r²SCAN single point with band energies, 3 runs (13 atoms, 5×5×5 k-mesh, spin-polarised): from 32 s (bands at 62 k-points) to 47 s (bands at 7 k-points) on 16 vCPUs, summing to 2.0 min.", "r²SCAN+SOC single point with band energies (13 atoms, 50 k-points, bands at 13 k-points): 3.8 min on 16 vCPUs (AMD EPYC).", "Together these used 8.0 vCPU-hours."]}}